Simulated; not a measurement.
{"formula": "BiMnO4", "space_group": "I4_1md", "property": "band gap", "method": {"name": "HSE06, without phonons or spin–orbit coupling", "program": "dft", "known_error": "In our tests HSE06 left no gap in two magnets that are measured to have one of about 1 eV or more."}, "notes": ["The calculation keeps the crystal's symmetry, so it could miss a gap that needs orbitals or charges to order, or atoms to pair.", "The remaining notes are on the crystal's structure and ground state.", "r²SCAN+U can choose the wrong magnetic order, or give one to a crystal that really has none."], "caution": "The crystal's structure or ground state is in some doubt; see the notes after the results.", "values": {"band_gap_eV": 0.0, "sizes_of_the_largest_moments_within_atomic_spheres_μB": {"Mn": 3.38}}, "structure": {"cell": {"a": 6.835, "c": 6.285}, "sites": [["Mn", "4a", 0, 0, 0], ["Bi", "4a", 0, 0, 0.4889], ["O", "8b", 0, 0.1886, 0.7573], ["O", "8b", 0, 0.1915, 0.2268]], "relaxed_in": "r²SCAN+U (U = 1.7 eV on Mn)", "starting_structure": "a guess, made by putting other elements into a structure that a learned potential had relaxed, and scaling its cell"}, "ground_state": {"method": "r²SCAN+U", "program": "dft", "energy_above_hull_meV_per_atom": 135, "band_gap_eV": 0.0, "band_gap_with_spin_orbit_eV": 0.0, "magnetic_order": "ferromagnetic", "kind_of_order_is_decided_in_this_method": false}, "notes_on_the_results": {"notes": ["It isn't counted as a half-metal in HSE06: the majority spin has a gap of 0.32 eV, but the Fermi level lies at or beyond its lower edge.", "The remaining notes are on the crystal's structure and ground state.", "The crystal comes out as a metal with its U, which suits insulators: a U favours moments, and an order of charges or orbitals that would open a gap can be missed."]}, "run_times": {"this_property": ["HSE06 single point with band energies, 2 runs (12 atoms, 5×5×5 k-mesh, bands at 7 k-points, spin-polarised): 57 to 70 s each on 16 vCPUs (AMD EPYC).", "PBEsol+U single point, 2 runs (12 atoms, 3×3×3 k-mesh, spin-polarised): 6 to 8 s each on 4 vCPUs (AMD EPYC).", "PBEsol+U search for the lowest filling of the orbitals (12 atoms, 3×3×3 k-mesh, spin-polarised, light settings): 5 s on 4 vCPUs (AMD EPYC).", "Together these used 35 vCPU-minutes."]}}